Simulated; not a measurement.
{"formula": "Na2In2B2P4O16(OH)2", "space_group": "P2_1/c", "property": "effective masses", "method": {"name": "r²SCAN without spin–orbit coupling or phonons, as the bare bands' conductivity masses, averaged over each edge's carriers at 300 K", "program": "The DFT code and BoltzTraP2 26.3.1", "known_error": "We have no test on bands as narrow as its holes', whose masses depend strongly on the functional, and whose real carriers often hop as small polarons, while in our tests the electrons' masses of 12 semiconductors were 8% off HSE06's."}, "notes": ["A carrier's mass is the harmonic mean over directions.", "The distance to the next band is the least at one k-point, among the states within 0.1 eV of the edge.", "Values are capped at 50 mₑ. A heavier mass is only rough, and the interpolation's noise can make it far too light.", "Coordinates of k are in the reciprocal axes of the conventional cell.", "The remaining notes are on the crystal's structure and ground state.", "The gap in r²SCAN is typically 20 to 30% too narrow, by our tests."], "caution": "The crystal's structure or ground state is in some doubt; see the notes after the results.", "structure": {"cell": {"a": 5.184, "b": 16.823, "c": 8.98, "beta": 121.24}, "sites": [["Na", "4e", 0.0221, 0.1618, 0.1641], ["In", "4e", 0.4771, 0.6598, 0.7992], ["H", "4e", 0.2711, 0.0289, 0.5206], ["B", "4e", 0.3518, 0.5242, 0.2432], ["P", "4e", 0.2328, 0.6689, 0.078], ["P", "4e", 0.2609, 0.0873, 0.9326], ["O", "4e", 0.0164, 0.6357, 0.6197], ["O", "4e", 0.0588, 0.1993, 0.5795], ["O", "4e", 0.1487, 0.5861, 0.1248], ["O", "4e", 0.1777, 0.0132, 0.8115], ["O", "4e", 0.3432, 0.7199, 0.2405], ["O", "4e", 0.362, 0.0572, 0.1199], ["O", "4e", 0.4231, 0.0318, 0.6432], ["O", "4e", 0.487, 0.6588, 0.0398], ["O", "4e", 0.4852, 0.6329, 0.5665]], "relaxed_in": "r²SCAN", "starting_structure": "a measured one from the Crystallography Open Database"}, "values": {"electron_mass_mₑ": 0.6, "electron_masses_by_direction_mₑ": {"at 12° from [10−1]": 0.56, "along b": 0.61, "at 22° from [101]": 0.63}, "electron_density_of_states_mass_mₑ": 0.59, "effective_density_of_conduction_states_at_300_K_per_cm3": 1.1e+19, "conduction_bottom_at": "Γ", "distance_to_the_next_conduction_band_eV": 0.25, "hole_mass_mₑ": 5.5, "hole_masses_by_direction_mₑ": {"along a": 1.9, "normal to the ab plane": "over 50", "along b": "over 50"}, "hole_density_of_states_mass_mₑ": 10, "effective_density_of_valence_states_at_300_K_per_cm3": 8e+20, "valence_top_at": "zone-boundary point k = (0, 0.5, 0)", "distance_to_the_next_valence_band_eV": 0.0}, "ground_state": {"method": "r²SCAN", "program": "dft", "energy_above_hull_meV_per_atom": 0, "magnetic_order": "none"}, "notes_on_the_results": {"notes": ["The valence band comes within 0.02 eV of its top at Γ too.", "Holes, whose edge lies at the zone-boundary point k = (0, 0.5, 0): 1.89 mₑ along a, over 110 normal to the ab plane and over 110 along b, with a harmonic mean of 5.51. Their band comes within 0.02 eV of that edge at Γ, where the gap counts as direct. Their density-of-states mass, with all bands and valleys, is 10.0 mₑ. Two bands meet at the edge, to within 5 meV.", "The remaining notes are on the crystal's structure and ground state.", "Learned potentials relaxed some other structures of this formula and put them higher, and DFT didn't calculate them, so one may still be lower."]}, "run_times": {"this_property": ["r²SCAN single point with band energies, 6 runs (60 atoms, 18 k-points): from 31 s (bands at 33 k-points) to 2.6 min (bands at 320 k-points) on 16 vCPUs (AMD EPYC), summing to 8.3 min.", "BoltzTraP2, band interpolation and Boltzmann transport (60 atoms, 16 bands, 510 irreducible k-points): 14 s on 4 vCPUs (Intel Xeon).", "Together these used 2.2 vCPU-hours."]}}